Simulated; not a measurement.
{"formula": "MgMn2Br6", "space_group": "C2/m", "property": "relaxed structure and formation energy", "method": {"name": "r²SCAN+U+rVV10 (U = 1.7 eV on Mn)", "program": "dft", "known_error": "On oxides and halides with a U in our tests, it missed measured formation enthalpies by 0.03 eV per atom and volumes by 2% on average. Its competing phases and elements may have used any of our builds. Put on one zero, their energies agreed within 0.13 meV per atom in nine of ten, but about one magnetic run in fifty ended in another state."}, "notes": ["A learned potential took the relaxation's first steps, and DFT finished it. No distortion of lower symmetry was looked for, except any that an order of spins or orbitals brings, so the crystal may be unstable against one.", "The hull is built from a list of measured and predicted phases of these elements, in the same method. Most of those were relaxed by a learned potential and then loosely by DFT, which in a few left the potential's cell as it was.", "The energies of the metals with a U, and of O₂, F₂ and Cl₂, each have a shift that is fitted to measured formation enthalpies.", "A label such as Br1 counts that element's sites, in the structure's order.", "The formation energy is relative to hcp Mg, Mn's fitted energy and solid Br₂.", "Our list of phases has no other structure of this formula, so none was compared.", "Its gap is called direct or indirect in the zone of the magnetic cell, which is twice as large as the crystal's primitive cell and folds its bands.", "In our tests on five chlorides and bromides, the gap in r²SCAN with a U was up to 1.5 eV too narrow.", "r²SCAN+U+rVV10 can choose the wrong magnetic order, or give one to a crystal that really has none."], "structure": {"cell": {"a": 16.757, "b": 3.85, "c": 7.688, "beta": 103.1}, "sites": [["Mg", "2a", 0, 0, 0], ["Mn", "4i", 0.3337, 0, 0.6672], ["Br", "4i", 0.1638, 0, 0.0865], ["Br", "4i", 0.1684, 0, 0.5789], ["Br", "4i", 0.4987, 0, 0.7576]], "relaxed_in": "r²SCAN+U+rVV10 (U = 1.7 eV on Mn)", "before_relaxation": {"source": "a calculated one from the Alexandria database", "space_group": "C2/m", "cell": {"a": 17.926, "b": 3.878, "c": 8.255, "beta": 108.27}, "sites": [["Mg", "2a", 0, 0, 0], ["Mn", "4i", 0.334, 0, 0.6666], ["Br", "4i", 0.1589, 0, 0.1012], ["Br", "4i", 0.1742, 0, 0.5656], ["Br", "4i", 0.493, 0, 0.7683]]}}, "values": {"formation_energy_eV_per_atom": -1.409, "energy_above_hull_meV_per_atom": 0, "band_gap_eV": 3.67, "gap_is_direct": false, "least_direct_gap_eV": 3.69, "density_g_per_cm3": 4.22, "volume_Å3_per_atom": 26.84, "magnetic_order": "antiferromagnetic", "kind_of_order_is_decided_in_this_method": true, "net_moment_μB_per_formula_unit": 0.0, "dimensions_of_bonding": 2, "is_polar": false, "nearest_neighbours_Å": {"Mg–Br": 2.67, "Mn–Br": 2.69}, "neighbours": {"Mg": "6 Br (2 at 2.67 and 4 at 2.68 Å) [MgBr₆ octahedron]", "Mn": "6 Br (5 at 2.69 and 1 at 2.70 Å) [MnBr₆ octahedron]", "Br1": "1 Mg at 2.67 Å and 2 Mn at 2.69 Å", "Br2": "3 Mn (2 at 2.69 and 1 at 2.70 Å)", "Br3": "2 Mg at 2.68 Å and 1 Mn at 2.69 Å"}, "shortest_distances_of_other_pairs_Å": {"Mg–Mn": 3.85, "Mg–Mg": 3.85, "Mn–Mn": 3.85}, "lowest_mixture_of_other_formulas": [{"formula": "MnBr2", "space_group": "P-3m1", "share_of_atoms": 0.667, "formation_energy_eV_per_atom": -1.259, "structure_is_from": "the Materials Project"}, {"formula": "MgBr2", "space_group": "P-3m1", "share_of_atoms": 0.333, "formation_energy_eV_per_atom": -1.71, "structure_is_from": "the Materials Project"}], "energy_above_that_mixture_meV_per_atom": 0}, "notes_on_the_results": {"notes": ["Through its 6 Br, Mg shares edges with 2 Mg and 4 Mn. Through its 6 Br, Mn shares edges with 2 Mg and 4 Mn.", "The strongest bonds, judged by their lengths, form layers, and the shortest contact between those is Br–Br at 3.92 Å.", "Occupations of the d shells' natural orbitals, out of 1 for each spin, with U = 1.7 eV on Mn: Mn, majority 1.00 × 5 and minority 0.10 × 2, 0.02 × 3."]}, "run_times": {"relaxation_and_ground_state": ["The learned potential PET-OMat, first guess at the structure, which DFT may not use (9 atoms): 9 s on 4 vCPUs (Intel Xeon).", "r²SCAN+U+rVV10 single point, 6 runs (spin-polarised): from 10 s (9 atoms, 36 k-points, light settings) to 16 s (9 atoms, 36 k-points) on 4 vCPUs (Intel Xeon), summing to 78 s.", "r²SCAN+U+rVV10 single point, 15 runs (spin-polarised, light settings): from 5 s (18 atoms, 18 k-points) to 23 s (18 atoms, 60 k-points) on 16 vCPUs, summing to 3.0 min.", "r²SCAN+U+rVV10 relaxation, 4 runs (spin-polarised): from 9 s (9 atoms, 36 k-points, 2 steps) to 22 s (18 atoms, 80 k-points, 2 steps) on 16 vCPUs (Intel Xeon), summing to 65 s.", "r²SCAN+U+rVV10 single point with band energies, 2 runs (18 atoms, 80 k-points, spin-polarised): 34 s (bands at 11 k-points) and 44 s (bands at 62 k-points) on 16 vCPUs (Intel Xeon).", "Together these used 93 vCPU-minutes."]}}